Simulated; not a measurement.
{"formula": "AgBi2Se3Cl", "space_group": "P2_1/m", "property": "point defect", "of": {"defect": "Cl on Se's site", "site": ["Se", "2e", 0.2024, 0.25, 0.6649]}, "method": {"name": "HSE06 supercell at one k-point, with the atoms held where r²SCAN+rVV10 left them after a search in PBEsol, and corrected for its size", "program": "VASP 6.6.1, with our DFT code for the band gap and the permittivities, and pydefect 0.10.1 for the correction"}, "notes": ["Only the nearest neighbours are listed, so longer bonds may be left out.", "A shallow level's depth isn't the hybrid's own, since the model takes its mass and permittivity from the study in r²SCAN.", "The remaining notes are on the crystal's structure and ground state.", "r²SCAN+rVV10 puts Cu's and Ag's filled d levels too high, so such a compound's gap is typically 0.6 to 1.1 eV too narrow, and can close.", "With spin–orbit coupling a gap in r²SCAN+rVV10 is usually too narrow, so it needn't be nearer the real one than the gap without."], "caution": "Some of these results are doubtful; see the notes after them.", "structure": {"cell": {"a": 8.025, "b": 4.105, "c": 11.145, "beta": 104.13}, "sites": [["Ag", "2e", 0.0488, 0.25, 0.4136], ["Bi", "2e", 0.1912, 0.25, 0.9329], ["Bi", "2e", 0.5334, 0.25, 0.3425], ["Se", "2e", 0.0458, 0.25, 0.151], ["Se", "2e", 0.2024, 0.25, 0.6649], ["Se", "2e", 0.69, 0.25, 0.5884], ["Cl", "2e", 0.5948, 0.25, 0.9021]], "relaxed_in": "r²SCAN+rVV10", "starting_structure": "a measured one from the Crystallography Open Database"}, "values": {"host_band_gap_eV": 1.1, "stable_charges": [1, 0], "transition_levels": [{"charges": "+1/0", "above_valence_band_eV": 1.1, "below_conduction_band_eV": 0.0, "kind": "shallow donor"}]}, "ground_state": {"method": "r²SCAN+rVV10", "program": "our DFT code", "energy_above_hull_meV_per_atom": 0, "magnetic_order": "none"}, "notes_on_the_results": {"notes": ["Charges from +1 to −1 were calculated, in a supercell of 56 atoms whose images lie 11.5 Å apart. There, at one mean-value k-point, away from Γ, VASP relaxed twelve defect structures with PBEsol, and then, with r²SCAN+rVV10, the best at each charge that the defect held. A relaxation stops, often at its first step in the second functional, once it is predicted to gain under 4 meV more in the first or 8 meV in the second, and that gain is counted. One that runs out of steps may have up to 50 meV left. The size correction (after Kumagai and Oba) uses a static permittivity of 21 to 115 by axis. Of three sites it is on the one that is lowest at a charge of +1, by 0.04 and 0.14 eV in PBEsol. Its other charges were started only there, and on another site its levels may differ.", "VASP then ran HSE06 on two of the defect's structures and on the perfect cell, with the atoms held. Those are the states that were stable in r²SCAN or might become so, and the hybrid hasn't tested any other charge. The valence-band top is the perfect cell's highest level, moved by r²SCAN's step from its k-point to the true top, and the gap of 1.1 eV is HSE06's by our DFT code. These values leave out spin–orbit coupling, which narrows the ground state's gap by 0.23 eV.", "As the Fermi level rises through the gap, the defect's charge goes from +1 to 0. (+1/0) is shallow: no deeper state of its electron was found, and a hydrogen-like model with a calculated band mass of 0.29 free-electron masses binds it by under 0.01 eV. No negative state was found to be stable in the gap.", "Counting from the valence-band top, the study from r²SCAN+rVV10's energies, in the same gap, has (+1/0) shallow, under 0.01 eV from the conduction-band bottom by a hydrogen-like model.", "At a charge of +1, it has 3 Ag at 2.84 to 2.93 Å and 3 Bi at 3.07 to 3.18 Å, where Se had 3 Ag at 2.77 to 2.86 Å and 3 Bi at 2.97 to 3.01 Å.", "In HSE06 some of the charge is in a band at a charge of 0, so that state is left out.", "At a charge of −1 the extra electrons spread widely from each of the search's usual starting structures that settled in PBEsol, whose conduction band lies too low. So four distorted starting structures were relaxed again at a k-point where that band lies 0.26 eV higher. None gave a settled structure with those electrons localised in the gap. A DX centre isn't ruled out.", "These further numbers aren't settled. A state at a charge of 0 isn't counted, since some of the charge is in a band. If it is counted, then by HSE06's own states, at +1 and 0, (+1/0) lies 0.51 eV inside the conduction band. The energy of so spread an electron depends on the cell. At its one k-point, the perfect crystal's lowest empty level lies 0.67 eV above the conduction-band bottom, and the electron gains up to 0.09 eV by exchange with itself."], "on_the_method": {"known_error": "This sort of defect wasn't checked systematically, but donors' levels deeper than 0.1 eV were 0.3 eV from measured ones on average, and anion vacancies' 0.5 eV."}}, "run_times": {"this_property": ["Our DFT code, r²SCAN single point (14 atoms, 30 k-points): 15 s on 4 vCPUs (AMD EPYC).", "Our DFT code, r²SCAN single point (14 atoms, 120 k-points): 10 s on 16 vCPUs (AMD EPYC).", "Our DFT code, r²SCAN single point with band energies, 2 runs (14 atoms, 70 k-points): 16 s (bands at 79 k-points) and 20 s (bands at 134 k-points) on 16 vCPUs (AMD EPYC).", "Our DFT code, r²SCAN single point with band energies, 3 runs (14 atoms, 70 k-points): from 20 s (bands at 5 k-points) to 22 s (bands at 10 k-points) on 4 vCPUs (AMD EPYC), summing to 63 s.", "Our DFT code, HSE06 single point with band energies (14 atoms, 48 k-points, bands at 6 k-points): 5.1 min on 16 vCPUs (AMD EPYC).", "Our DFT code, HSE06 single point (14 atoms, 48 k-points): 3.6 min on 16 vCPUs (AMD EPYC).", "Our DFT code, r²SCAN single point with band energies (14 atoms, 70 k-points, bands at 4 k-points): 19 s on 4 vCPUs (AMD EPYC).", "Our DFT code, r²SCAN DFPT Γ-point phonons, permittivity and Born charges with their ground state (14 atoms, 70 k-points, 270-point k-mesh for the density and further k-points of its own for the field's response): 5.3 min on 16 vCPUs (AMD EPYC).", "Our DFT code, r²SCAN DFPT Γ-point phonons with their ground state (14 atoms, 240 k-points): 2.6 min on 16 vCPUs (AMD EPYC).", "pydefect, finite-size charge corrections, 12 runs: 2 to 4 s each on 4 vCPUs (AMD EPYC), summing to 39 s.", "Its runs, timed or not, include those on the perfect crystal, and the semilocal search for the defect's structures."]}}